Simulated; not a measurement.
{"formula": "LiSrBi", "space_group": "Pnma", "property": "surface energy and band edges", "of": {"face": "(0 0 1)", "termination": "Sr, with Bi at 0.98 Å beneath it as cut"}, "method": {"name": "r²SCAN+rVV10 on a slab, with HSE06 for the band edges that are marked so", "program": "dft", "known_error": "In our tests on ten faces, ionisation energies were on average 0.4 eV off in HSE06 and 0.8 in r²SCAN, and up to 1.1 and 1.7 too low (MgO), and seven faces' affinities 0.3 and 0.4 eV off on average, and up to 0.9 and 1.2; the surface energy is untested."}, "notes": ["The band edges are the crystal's own, and leave out the face's states in the gap.", "The slab is bare and stoichiometric. A learned potential (PET-OMat) chose its cut and starting positions, from which r²SCAN+rVV10 relaxed it, with its middle held. A reconstruction may have been missed.", "The remaining notes are on the crystal's structure and ground state.", "The ground state's two gaps alone don't show whether spin–orbit coupling has inverted the bands.", "Without spin–orbit coupling, the gap in r²SCAN+rVV10 of a compound of Pb, Bi or Po can be far wider than the real one, as it is in PbTe and Bi₂Te₃.", "With spin–orbit coupling a gap in r²SCAN+rVV10 is usually too narrow, unless the bands are inverted, so it needn't be nearer the real one than the gap without."], "caution": "Some of these results are doubtful; see the notes after them.", "values": {"surface_energy_J_per_m2": 0.77, "ionisation_energy_eV": 2.28, "electron_affinity_eV": 1.36, "ionisation_energy_hse06_eV": 2.29, "electron_affinity_hse06_eV": 1.24, "gap_at_face_eV": 0.52, "empty_surface_states_below_conduction_bottom_eV": 0.4, "tensile_surface_stress_averaged_over_directions_N_per_m": 0.1, "outer_atoms_move_out_from_slab_middle_A": {"Sr": -0.21}}, "structure": {"cell": {"a": 8.148, "b": 4.894, "c": 8.594}, "sites": [["Li", "4c", 0.1589, 0.25, 0.0753], ["Sr", "4c", 0.0038, 0.25, 0.7077], ["Bi", "4c", 0.276, 0.25, 0.4062]], "relaxed_in": "r²SCAN+rVV10", "starting_structure": "a calculated one from the Materials Project", "slab": {"atoms": 36, "thickness_A": 25.8, "surface_cell": {"a": 4.89, "b": 8.15, "gamma": 90.0}}}, "ground_state": {"method": "r²SCAN+rVV10", "program": "dft", "energy_above_hull_meV_per_atom": 0, "magnetic_order": "none"}, "notes_on_the_results": {"notes": ["The cut breaks 15.0 Sr–Bi (3.48 to 3.80 Å) and 5.0 Li–Bi (3.00 Å) bonds per nm², besides 15.0 Li–Sr (3.35 to 3.40 Å) contacts, for the two new faces together.", "The values leave out spin–orbit coupling, which takes the crystal's gap from 0.92 to 0.42 eV, and can move both band edges. If it inverts the bands, the real face may have states that cross the gap.", "Another cut of this face gives 0.73 J/m².", "The remaining notes are on the crystal's structure and ground state.", "Only estimates put some other structures of this formula higher, so one may still be lower. They rest partly on a stored DFT result in the DFT code's r²SCAN, shifted by a fit to the scale of the DFT code's r²SCAN+rVV10, and partly on a structure that a learned potential relaxed, and DFT didn't."]}, "run_times": {"this_property": ["The learned potential PET-OMat, first guess at the structure, which DFT may not use (12 atoms): 7 s on 4 vCPUs (AMD EPYC).", "The learned potential PET-OMat, screening and relaxations of candidate slabs, 4 runs (at most 128 atoms): from 33 s (1 face) to 3.7 min (13 faces) on 16 vCPUs (AMD EPYC), summing to 5.7 min.", "r²SCAN+rVV10 relaxation in a fixed cell, 10 runs (cell with vacuum): from 15 s (24 atoms, 15 k-points, 6 steps) to 58 s (24 atoms, 15 k-points, 5 steps) on 16 vCPUs, summing to 6.2 min.", "r²SCAN+rVV10 single point, 10 runs (cell with vacuum): from 9 s (24 atoms, 18 k-points) to 75 s (36 atoms, 24 k-points) on 16 vCPUs, summing to 5.7 min.", "r²SCAN+rVV10 single point, 8 runs: from 24 s (12 atoms, 108 k-points) to 50 s (24 atoms, 8 k-points, cell with vacuum) on 4 vCPUs (Intel Xeon), summing to 4.9 min.", "r²SCAN+rVV10 single point with band energies, 5 runs (36 atoms, cell with vacuum): from 34 s (18 k-points, bands at 18 k-points) to 1.8 min (24 k-points, bands at 22 k-points) on 16 vCPUs, summing to 5.8 min.", "r²SCAN+rVV10 single point with band energies (12 atoms, 54 k-points, bands at 1 k-point): 16 s on 4 vCPUs (Intel Xeon).", "HSE06 single point with band energies (12 atoms, 54 k-points, bands at 1 k-point): 13 s on 16 vCPUs (AMD EPYC).", "HSE06 single point, 5 runs (24 atoms, 8 k-points, cell with vacuum): 42 s to 2.0 min each on 16 vCPUs, summing to 7.5 min.", "Together these used 8.6 vCPU-hours.", "These runs were for 5 cuts of its faces together."]}}